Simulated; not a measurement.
{"formula": "KCu2H3P2O8F2", "space_group": "C2/m", "property": "magnetic ordering temperature, exchange couplings and magnons", "method": {"name": "r²SCAN+U (U = 3 eV on Cu) fit to collinear orders' energies, with a classical Monte Carlo", "program": "The DFT code and UppASD 6.0.2", "known_error": "Our tests had too few crystals with such spins to give its error."}, "notes": ["These values belong to the calculated collinear order, which may well not be the real one, and another order would have others.", "The couplings are from the energies of collinear orders, with the relaxed crystal held. 14 runs were made, in cells of up to 36 atoms. The k-meshes have 24 to 48 points.", "The magnons are from linear spin-wave theory without anisotropy.", "Without a U, this fit gave KCuF₃ five times its measured temperature, so with spins on Cu its temperatures may be far too high.", "The Curie–Weiss temperature is much rougher than an ordering temperature, and can have the wrong sign where couplings compete.", "A coupling's neighbours are the number of such pairs that an atom of its first site has, on average.", "With the same couplings, quantum spins S would have mean-field and Curie–Weiss temperatures (S + 1)/S times as large as these classical ones.", "With a U the couplings and magnons may still be too strong. Classical spins order too low, which can hide that in the temperature.", "The remaining notes are on the crystal's structure and ground state.", "In our tests on ten oxides and oxychlorides of divalent Cu, the gap in r²SCAN with a U missed measured ones by 0.4 eV on average, and was from 1.0 too narrow to 0.4 too wide.", "r²SCAN+U can choose the wrong magnetic order, or give one to a crystal that really has none."], "caution": "Some of these results are doubtful; see the notes after them.", "values": {"neel_temperature_K": 2.0, "mean_field_temperature_K": 3.2, "curie_weiss_temperature_K": 0.83, "model_keeps_the_order": true, "magnon_bandwidth_meV": 2.5, "fastest_magnon_speed_km_per_s": 0.7, "slowest_magnon_speed_km_per_s": 0.11, "mean_spins_with_what_they_induce_μB": {"Cu": 1.0}, "chief_couplings": [{"pair": "Cu–Cu", "distance_Å": 3.18, "neighbours": 2, "spins": "opposed", "J_meV": 0.02}, {"pair": "Cu–Cu", "distance_Å": 4.53, "neighbours": 2, "spins": "opposed", "J_meV": -0.17}, {"pair": "Cu–Cu", "distance_Å": 5.54, "neighbours": 4, "spins": "parallel", "J_meV": 0.13}, {"pair": "Cu–Cu", "distance_Å": 6.36, "neighbours": 2, "spins": "parallel", "J_meV": 0.01}, {"pair": "Cu–Cu", "distance_Å": 6.94, "neighbours": 2, "spins": "opposed", "J_meV": 0.0}]}, "structure": {"cell": {"a": 9.064, "b": 6.356, "c": 7.802, "beta": 118.01}, "sites": [["K", "2a", 0, 0, 0], ["Cu", "4f", 0.25, 0.25, 0.5], ["H", "2c", 0, 0, 0.5], ["H", "4i", 0.1959, 0, 0.7084], ["P", "4i", 0.4347, 0, 0.2394], ["O", "4i", 0.1509, 0, 0.5688], ["O", "4i", 0.3129, 0, 0.3196], ["O", "8j", 0.0349, 0.299, 0.2715], ["F", "4i", 0.317, 0, 0.0083]], "relaxed_in": "r²SCAN+U (U = 3 eV on Cu)", "starting_structure": "a calculated one from the Materials Project"}, "ground_state": {"method": "r²SCAN+U", "program": "dft", "energy_above_hull_meV_per_atom": 2, "magnetic_order": "antiferromagnetic", "kind_of_order_is_decided_in_this_method": false}, "notes_on_the_results": {"notes": ["They are fitted to E = −Σ J e·e over pairs of unit vectors, so a positive J favours parallel spins. There are 6 couplings, out to 6.9 Å, which take in those of longer bonds. The fit misses the energies by 0.00 meV per spin, where those energies span 0.86 meV per spin.", "All of one atom's couplings add up to: Cu +0.83 meV. In such a sum each counts as positive where it favours this order. In the model, parallel spins lie 0.31 meV per spin above this order, with the structure held.", "In the model this order is stable against every small turn, so no spiral, canting or other order lies lower.", "In one direction its order has next to no stiffness, since its layers or chains are hardly coupled or since couplings cancel, and a lone layer or chain of such spins never quite orders. So the Monte Carlo's figure is only an estimate: the temperature at which the order spreads across the finite sample that was simulated, or across one of its layers. Whether and where the real crystal orders would depend on its anisotropy and on quantum fluctuations, which are left out.", "The remaining notes are on the crystal's structure and ground state.", "The magnetic order is undecided, since the lowest states are too close to rank with confidence.", "The gap depends on the order: in r²SCAN+U and on the same k-points, another state, with a net moment of 2.0 μB per formula unit, has a gap that is 0.27 eV narrower."]}, "run_times": {"this_property": ["r²SCAN+U single point, 13 runs (spin-polarised): from 10 s (18 atoms, 48 k-points) to 18 s (36 atoms, 24 k-points) on 16 vCPUs (AMD EPYC), summing to 2.9 min.", "r²SCAN+U single point (18 atoms, 48 k-points, spin-polarised): 27 s on 4 vCPUs (AMD EPYC).", "UppASD, classical Heisenberg Monte Carlo temperature scan with the model's ground state and spin waves (2 spins and 12 couplings per cell, supercells of some thousands of spins): 49 s on 16 vCPUs (AMD EPYC).", "Together these used 62 vCPU-minutes."]}}